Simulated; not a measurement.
{"formula": "Nb6Zn7", "space_group": "R-3m", "property": "surface energy and work function", "of": {"face": "(1 0 -1 1)", "termination": "half a plane of Zn, with 2 Zn at 0.41 Å beneath it as cut"}, "method": {"name": "r²SCAN on a slab", "program": "dft", "known_error": "In our r²SCAN tests, work functions were 0.2 eV too low on average and up to 0.7 (37 faces of 16 crystals), and five elements' mean surface energies within 21% of measurement; compounds' are untested."}, "notes": ["The surface stress is rough: in our test on one face of a metal, it went from 0.8 to 1.9 N/m with the mesh and the thickness.", "The cut leaves half of one plane on each side, and a face that ends in a whole plane can have very different values.", "The slab is bare and stoichiometric. A learned potential (PET-OMat) chose its cut and starting positions, from which r²SCAN relaxed it. A reconstruction may have been missed, and no other thickness was tried."], "structure": {"cell": {"a": 5.049, "c": 27.27}, "sites": [["Nb", "6c", 0, 0, 0.1648], ["Nb", "6c", 0, 0, 0.3508], ["Nb", "6c", 0, 0, 0.4554], ["Zn", "3a", 0, 0, 0], ["Zn", "18h", 0.1641, 0.8359, 0.7419]], "relaxed_in": "r²SCAN", "starting_structure": "a calculated one from the Materials Project", "slab": {"atoms": 78, "thickness_A": 13.0, "surface_cell": {"a": 9.55, "b": 10.1, "gamma": 74.7}}}, "values": {"surface_energy_J_per_m2": 2.22, "work_function_eV": 4.4, "tensile_surface_stress_averaged_over_directions_N_per_m": 1.8, "outer_atoms_move_out_from_slab_middle_A": {"Zn": -0.22}}, "ground_state": {"method": "r²SCAN", "program": "dft", "energy_above_hull_meV_per_atom": 0, "magnetic_order": "none"}, "notes_on_the_results": {"notes": ["The cut breaks 32.3 Nb–Zn (2.83 to 2.98 Å), 15.1 Nb–Nb (2.92 to 3.18 Å) and 15.1 Zn–Zn (2.53 to 2.56 Å) bonds per nm², for the two new faces together.", "Another cut of this face gives 2.19 J/m², as the mean of its two sides.", "Another cut of this face gives 2.21 J/m², as the mean of its two sides."]}, "run_times": {"this_property": ["The learned potential PET-OMat, first guess at the structure, which DFT may not use (13 atoms): 11 s on 4 vCPUs (Intel Xeon).", "The learned potential PET-OMat, screening and relaxations of candidate slabs, 3 runs (at most 112 atoms): from 57 s (1 face) to 3.9 min (13 faces) on 16 vCPUs, summing to 6.2 min.", "r²SCAN relaxation in a fixed cell (26 atoms, 64 k-points, cell with vacuum, 6 steps): 48 s on 4 vCPUs (Intel Xeon 6975P-C).", "r²SCAN relaxation in a fixed cell, 4 runs (cell with vacuum): from 54 s (39 atoms, 32 k-points, 6 steps) to 4.8 min (78 atoms, 16 k-points, 8 steps) on 16 vCPUs (AMD EPYC), summing to 9.4 min.", "r²SCAN single point, 4 runs: from 45 s (26 atoms, 121 k-points, cell with vacuum) to 3.1 min (13 atoms, 1,056 k-points) on 4 vCPUs, summing to 6.3 min.", "r²SCAN single point, 5 runs: from 33 s (39 atoms, 66 k-points, cell with vacuum) to 3.9 min (78 atoms, 36 k-points, cell with vacuum) on 16 vCPUs, summing to 10 min.", "Together these used 7.4 vCPU-hours.", "These runs were for 5 cuts of its faces together."]}}